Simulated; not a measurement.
{"series": "CH3CHC(O)CHCHCHCH*, on the clean faces of conductors", "what_changes": "the face", "about": "These values are gathered from the members' own records, and the series may have further members that aren't given here. A pair of members is compared in the methods that have both. The methods disagree on it if two put it in opposite orders, each by more than any stated margin, and it's otherwise too close to tell if one is within that margin. Signs are counted likewise. A percentage is null where the mean size is within the margin. Agreement between methods doesn't show that they're right.", "quantities": [{"quantity": "the energy of 7 CH4(g) + H2O(g) → CH3CHC(O)CHCHCHCH* + 11 H2(g), in eV", "methods_and_checks": ["Plane-wave PAW DFT. rev-vdW-DF2 made the structures and vibrations, from starts that learned potentials proposed, and r²SCAN+rVV10, optB88-vdW and RPBE are single points on those structures. optB88-vdW is close kin to rev-vdW-DF2, so their agreement shows little, and RPBE has no dispersion, so it binds large fragments too weakly. A star marks what is adsorbed. Each fragment is alone in its cell on a clean face, where a film that grows is crowded and rough. Energies are electronic, with no zero-point energy unless they say so. Against 9 binding energies of H, O and small molecules on Ru, Rh and Ir, derived from measurements, the mean absolute error was 0.33 eV (29% of the mean size) in rev-vdW-DF2, 0.49 (43%) in r²SCAN+rVV10, 0.33 (29%) in optB88-vdW and 0.29 (25%) in RPBE. In rev-vdW-DF2, all of them were too strong. RPBE's error is mostly that of NH₃ and two alkanes, which it binds too weakly or not at all. In rev-vdW-DF2, 7 differences between them of over 0.2 eV (0.61 on average) were 25% off, and 100% had the right sign. So rev-vdW-DF2 missed our pass mark (0.2 eV and 25%, with differences under 50% off and 85% right in sign). Trends between faces are barely tested. No measured case had a halogen, a precursor or a large ligand, or was on Mo or a compound."], "members": [{"member": "Ir(111)", "rev-vdW-DF2": 5.43, "r²SCAN+rVV10": 5.84, "optB88-vdW": 5.53, "RPBE": 8.59}, {"member": "Ni(111)", "rev-vdW-DF2": 6.26, "r²SCAN+rVV10": 6.81, "optB88-vdW": 6.28, "RPBE": 9.44}, {"member": "Rh(111)", "rev-vdW-DF2": 5.5, "r²SCAN+rVV10": 5.92, "optB88-vdW": 5.55, "RPBE": 8.67}], "agreement": {"margin": 0.05, "all methods but RPBE": {"on_each_member's_sign": {"agree": 3, "disagree": 0}, "on_each_pair's_order": {"agree": 2, "disagree": 0, "too_close_to_tell": 1}}, "all methods": {"on_each_member's_sign": {"agree": 3, "disagree": 0}, "on_each_pair's_order": {"agree": 2, "disagree": 0, "too_close_to_tell": 1}}, "r²SCAN+rVV10 against rev-vdW-DF2": {"on_each_member's_sign": {"agree": 3, "disagree": 0}, "on_each_pair's_order": {"agree": 3, "disagree": 0}, "mean_difference": 0.46, "mean_absolute_difference_as_percent_of_the_mean_size": 8.0, "mean_absolute_difference_in_changes_between_members_as_percent_of_their_mean_size": 16.9}, "optB88-vdW against rev-vdW-DF2": {"on_each_member's_sign": {"agree": 3, "disagree": 0}, "on_each_pair's_order": {"agree": 2, "disagree": 0, "too_close_to_tell": 1}, "mean_difference": 0.0567, "mean_absolute_difference_as_percent_of_the_mean_size": 1.0, "mean_absolute_difference_in_changes_between_members_as_percent_of_their_mean_size": 9.6}, "RPBE against rev-vdW-DF2": {"on_each_member's_sign": {"agree": 3, "disagree": 0}, "on_each_pair's_order": {"agree": 3, "disagree": 0}, "mean_difference": 3.17, "mean_absolute_difference_as_percent_of_the_mean_size": 55.3, "mean_absolute_difference_in_changes_between_members_as_percent_of_their_mean_size": 2.4}}}]}